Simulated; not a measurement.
{"formula": "Sr2Au9Zn3", "space_group": "C222", "property": "electric field gradients and quadrupole couplings", "method": {"name": "r²SCAN", "program": "dft", "known_error": "These runs use's own PAW data, which differ from the ground state's."}, "notes": ["The gradients are for atoms at rest. Vzz is the tensor's principal value of largest size. A coupling is the size of eQVzz/h, for the isotope's tabulated quadrupole moment Q (Stone, IAEA, INDC(NDS)-0833, 2021). A site's number counts its element's sites in the structure's order.", "Spin–orbit coupling is left out, which can move the gradients at and beside Au. In our tests it moved some heavy elements' by next to nothing, and Bi's in Bi₂Se₃ by over half."], "caution": "Some of these results are doubtful; see the notes after them.", "values": {"sites": {"Sr": {"Vzz_1e21_V_per_m2": -0.34, "asymmetry": 0.3, "isotope": "87Sr", "quadrupole_coupling_size_MHz": 2.53, "highest_NQR_line_MHz": 0.419}, "Au1": {"Vzz_1e21_V_per_m2": 2.64, "asymmetry": 0.52, "Vzz_axis": "along c", "isotope": "197Au", "quadrupole_coupling_size_MHz": 35.0, "highest_NQR_line_MHz": 18.3}, "Au2": {"Vzz_1e21_V_per_m2": 15.7, "asymmetry": 0.16, "Vzz_axis": "along c (towards a neighbouring Sr)", "isotope": "197Au", "quadrupole_coupling_size_MHz": 208, "highest_NQR_line_MHz": 104}, "Au3": {"Vzz_1e21_V_per_m2": -18.0, "asymmetry": 0.64, "Vzz_axis": "at 47° to its shortest bond (to Au)", "isotope": "197Au", "quadrupole_coupling_size_MHz": 237, "highest_NQR_line_MHz": 127}, "Au4": {"Vzz_1e21_V_per_m2": 15.3, "asymmetry": 0.42, "Vzz_axis": "along b (towards a neighbouring Sr)", "isotope": "197Au", "quadrupole_coupling_size_MHz": 203, "highest_NQR_line_MHz": 104}, "Zn1": {"Vzz_1e21_V_per_m2": -4.34, "asymmetry": 0.01, "isotope": "67Zn", "quadrupole_coupling_size_MHz": 12.8, "highest_NQR_line_MHz": 3.84}, "Zn2": {"Vzz_1e21_V_per_m2": 1.61, "asymmetry": 0.58, "isotope": "67Zn", "quadrupole_coupling_size_MHz": 4.76, "highest_NQR_line_MHz": 1.35}, "Zn3": {"Vzz_1e21_V_per_m2": 1.18, "asymmetry": 0.31, "isotope": "67Zn", "quadrupole_coupling_size_MHz": 3.47, "highest_NQR_line_MHz": 1.02}}}, "structure": {"cell": {"a": 5.327, "b": 10.14, "c": 10.035}, "sites": [["Sr", "4k", 0.25, 0.25, 0.2442], ["Au", "2a", 0, 0, 0], ["Au", "4k", 0.25, 0.25, 0.5476], ["Au", "4k", 0.25, 0.25, 0.9387], ["Au", "8l", 0.2471, 0.4482, 0.7407], ["Zn", "2b", 0, 0.5, 0], ["Zn", "2c", 0.5, 0, 0.5], ["Zn", "2d", 0, 0, 0.5]], "relaxed_in": "r²SCAN", "starting_structure": "a calculated one, made by putting other elements into a structure from the Materials Project or the Crystallography Open Database and relaxing it with the learned potential PET-OMat"}, "ground_state": {"method": "r²SCAN", "program": "dft", "energy_above_hull_meV_per_atom": 16, "magnetic_order": "none"}, "notes_on_the_results": {"notes": ["At Au1, a coarser mesh of k-points changes the gradient by 10%.", "By Löwdin's projections in the DFT code, Au2's d orbitals hold 9.76 electrons, and dxy + dx²−y² − (dxz + dyz)/2 − dz² is 0.00, with z along the axis of Vzz; Au3's d orbitals hold 9.75 electrons, and dxy + dx²−y² − (dxz + dyz)/2 − dz² is +0.01, with z along the axis of Vzz; Au4's d orbitals hold 9.75 electrons, and dxy + dx²−y² − (dxz + dyz)/2 − dz² is 0.00, with z along the axis of Vzz. These counts move charge from anions to cations, so they compare only between sites with like neighbours, and to about 0.03 electron. A positive imbalance makes Vzz more positive, but uneven p orbitals, which aren't counted, often outweigh it.", "The gradient at Au1, Au2, Au3 and Au4 is less sure than the known error says. Those of linear gold(I) were 11 to 38% too small, and those of square-planar gold(III) up to 1.9 mm/s off, most of all where the measured one is near zero.", "At Sr, Zn1, Zn2 and Zn3, a coarser mesh of k-points may change the gradient by up to a quarter, or by 0.04 × 10²¹ V/m² where it is small."]}, "run_times": {"this_property": ["r²SCAN single point with electric field gradients (14 atoms, 800 k-points): 2.5 min on 4 vCPUs (Intel Xeon).", "r²SCAN single point with electric field gradients on a coarser k-mesh as a check (14 atoms, 320 k-points): 1.8 min on 4 vCPUs (Intel Xeon).", "r²SCAN single point (14 atoms, 320 k-points): 30 s on 16 vCPUs (AMD EPYC).", "Together these used 25 vCPU-minutes."]}}